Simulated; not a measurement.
{"material": "amorphous SiO₂/largely crystalline HfO₂ with an oxide layer of 75% Dy and 25% Ca", "family": "dipole layers between amorphous silica and largely crystalline hafnia", "design": {"dopant": "Ca", "codopant": "Dy", "share": 75}, "added_cations_1e14_per_cm2": {"Ca": 1.81, "Dy": 5.44}, "method": "Learned potentials made this structure. NEP89 quenched the two films, and PET-MAD relaxed them, and then, with every mass set to 25 u, melted the middle of the stack at 5000 K, held it at 3200 K for 4.5 ps, cooled it to 1400 K in 9 ps and then to 100 K, and relaxed it. r²SCAN in our DFT code at 500 eV (PAW, Γ point, dipole correction) then relaxed it for up to 12 steps, towards 0.12 eV/Å. Atoms tagged 0 stayed where the potentials put them, and those tagged 2 moved as one body. The undoped stacks' and crystalline oxides' values were calculated beforehand in our DFT code, with the same PAW files. A threshold shift is the vacuum step of a blank, which is the same stack with a layer of HfO₂, less this stack's. The learned potential is poor for open 4f shells, so it melted Y in place of Dy, and only the DFT relaxation tells the two apart. There Dy is trivalent, with its 4f electrons held in the core, so their levels are left out of the gap.", "check_against_measurements": "This method missed its check: for six elements, differences between mean shifts were 0.32 V off, where 0.25 was allowed and predicting no change gives 0.44. That supports a large change's direction, and not its size. The other quantities are unchecked. No measured shift was compared for Ca. Measured with Dy alone, in other stacks: about −0.25 V from a 1 nm cap, of which an unknown share reached the interface (Van Elshocht et al., Journal of Vacuum Science and Technology B 27, 209, 2009).", "limits": "There is no silicon channel, gate metal or fixed charge, and the layer was put at the interface by hand. The potentials have no explicit long-range electrostatics. PET-MAD's energies favour large dipoles more than r²SCAN's do, so it probably exaggerates differences between layers. The slab's free faces can set its gap. The melt's height is fixed by an assumed volume for each oxide, which the added thickness mostly repeats.", "note": "This is one small glass. Its step scatters from glass to glass by 0.6 to 1.2 V, depending on the layer, so only the mean of many is a prediction. A state's shares are as our DFT code divides it among the atoms, and another division would give other shares.", "caution": "Some of these results are doubtful; see the notes after them.", "zero_of_the_shifts": "The blank only adds HfO₂ to HfO₂, which should shift nothing, yet its vacuum step lies 0.26 ± 0.05 V from that of the stack with no layer, for an unknown cause. So the zero of these shifts is unsure by about that much, and those from the blank were mostly more negative than the measured ones.", "threshold_shift_of_all_cells_V": {"mean": -0.595, "standard_error": 0.078, "cells": 128, "mean_from_the_stack_with_no_layer": -0.33}, "r2SCAN": {"vacuum_step_hafnia_less_silica_eV": 0.734, "slab_gap_eV": 1.896, "highest_filled_state_shares": {"Si": 0.0, "O": 0.95, "Hf": 0.04, "Dy": 0.0, "Ca": 0.0}, "lowest_empty_state_shares": {"Si": 0.5, "O": 0.5, "Hf": 0.0, "Dy": 0.0, "Ca": 0.0}, "threshold_shift_V": -2.529, "largest_force_left_eV_per_angstrom": 0.434, "dopants": {"Ca": {"effective_coordination_number": 5.13, "oxygen_bond_angstrom": 2.382, "share_of_its_oxygens_on_Si": 0.4, "share_of_its_oxygens_on_Hf": 0.7}, "Dy": {"effective_coordination_number": 4.96, "oxygen_bond_angstrom": 2.251, "share_of_its_oxygens_on_Si": 0.38, "share_of_its_oxygens_on_Hf": 0.67}}, "Si_O_Si_bridges": 42, "oxygens_on_one_Si": 11, "O_O_bonds": 0}, "structure_from_the_learned_potentials": {"cell_angstrom": [10.5, 10.5, 29.0], "elements": "Si O O Si O O Si O O O O O O O O O O O Si Si O Si O O O O Si Si O O Si O O Si Si O Si O Si Si O O O O Si Si O O O O O O O Si Si O O O Si Si Si O O Si O O O Si O O O Si O O O O Hf O O O O Hf O O O O Hf O O O O O O Hf O Hf O O Hf O O O O Hf Hf Hf Hf Hf O Hf Hf Hf Hf O Hf Hf Hf O Hf O O O O Hf O Hf O O O O O O O O O O Hf O O Hf O Hf O O O Dy O O O O O O Ca O Dy O Dy Dy Ca Dy Dy O O", "tags": "0010011010001101100100001001101110110010011110000110110111001001011101011112112111121122221212222122122211212111212211221112211122121222112221121111111111111111111", "positions_angstrom": [[9.808, 4.388, 6.041], [6.827, 3.411, 7.835], [9.522, 6.87, 12.111], [0.954, 9.727, 6.489], [6.502, 7.398, 5.493], [5.005, 6.508, 9.783], [2.927, 4.525, 9.266], [2.878, 5.903, 8.397], [8.539, 7.481, 9.819], [0.759, 0.532, 5.503], [5.803, 4.938, 6.045], [9.678, 7.114, 7.497], [5.178, 8.67, 10.894], [3.183, 1.229, 14.343], [9.866, 4.404, 7.656], [2.99, 8.248, 9.402], [8.946, 5.414, 17.476], [4.779, 7.23, 7.33], [6.358, 0.833, 6.477], [7.68, 1.184, 10.664], [8.28, 4.0, 5.647], [10.03, 7.358, 5.934], [0.396, 3.266, 5.549], [7.738, 0.859, 7.376], [6.366, 2.124, 9.99], [0.888, 8.255, 5.808], [6.811, 3.658, 6.239], [9.94, 7.086, 10.55], [2.122, 10.081, 11.118], [4.859, 0.7, 7.193], [0.052, 4.313, 9.1], [2.088, 7.753, 12.087], [4.432, 6.474, 12.434], [3.263, 0.778, 7.627], [5.722, 3.067, 8.905], [3.12, 4.631, 10.824], [3.914, 7.117, 8.673], [10.159, 9.804, 7.511], [5.451, 9.943, 11.822], [6.037, 6.415, 6.688], [4.265, 3.652, 8.654], [6.88, 6.934, 11.877], [4.485, 0.73, 11.481], [1.562, 3.762, 8.887], [5.354, 7.077, 11.299], [0.844, 1.93, 6.354], [7.196, 6.24, 7.847], [6.655, 10.052, 5.496], [10.175, 5.834, 5.367], [2.404, 2.105, 11.731], [0.102, 5.732, 9.926], [2.39, 1.992, 6.917], [0.442, 8.295, 10.2], [2.964, 0.928, 10.837], [7.415, 8.677, 5.89], [6.136, 0.44, 15.393], [9.697, 3.319, 10.018], [3.224, 1.037, 9.224], [9.21, 0.554, 8.023], [8.287, 7.394, 8.265], [5.142, 6.783, 16.722], [6.299, 2.237, 5.632], [8.869, 8.301, 5.246], [1.976, 8.521, 10.683], [10.222, 1.77, 7.553], [10.452, 3.658, 12.609], [8.399, 2.087, 11.766], [8.101, 6.062, 12.5], [7.6, 8.695, 7.532], [8.756, 0.59, 9.594], [2.43, 9.941, 7.157], [9.256, 3.472, 11.584], [7.642, 7.893, 18.952], [0.969, 8.009, 15.555], [6.292, 5.199, 20.15], [6.233, 8.953, 23.743], [10.011, 10.212, 15.934], [2.696, 0.437, 19.951], [2.734, 8.956, 23.745], [3.32, 9.535, 16.027], [5.201, 2.919, 15.868], [6.156, 9.193, 18.632], [5.463, 6.228, 15.239], [4.479, 6.55, 21.741], [2.866, 1.845, 17.411], [2.709, 5.474, 20.166], [4.478, 2.552, 23.317], [9.731, 6.514, 23.702], [0.981, 9.275, 21.932], [2.731, 3.701, 23.754], [4.718, 7.907, 19.168], [6.229, 1.26, 23.688], [8.007, 5.881, 14.102], [2.732, 10.39, 22.211], [0.973, 1.304, 21.732], [6.233, 10.391, 22.215], [4.477, 1.3, 21.731], [5.975, 5.886, 17.784], [9.732, 10.394, 22.218], [9.733, 8.958, 23.75], [9.56, 5.346, 20.096], [4.482, 9.273, 21.926], [7.982, 1.304, 21.736], [4.483, 7.806, 23.321], [0.878, 0.698, 19.216], [8.138, 1.092, 19.576], [0.979, 2.552, 23.322], [9.752, 3.486, 17.174], [6.226, 3.701, 23.744], [0.893, 5.871, 19.516], [7.859, 5.999, 19.126], [7.072, 1.673, 16.728], [7.984, 7.807, 23.322], [0.847, 10.06, 17.525], [6.229, 5.141, 22.221], [2.73, 5.142, 22.227], [4.559, 5.9, 19.472], [1.008, 4.504, 18.072], [0.982, 7.808, 23.327], [9.729, 1.262, 23.692], [4.094, 3.983, 18.64], [7.791, 10.493, 17.91], [5.253, 0.616, 17.826], [9.731, 5.144, 22.228], [7.984, 6.552, 21.74], [4.1, 0.876, 16.129], [3.52, 6.616, 17.053], [6.352, 0.114, 20.112], [7.982, 4.027, 21.935], [7.985, 9.275, 21.929], [1.026, 7.51, 18.534], [2.732, 6.513, 23.698], [9.787, 10.421, 20.085], [2.727, 1.259, 23.683], [0.98, 4.028, 21.94], [6.234, 6.511, 23.692], [6.429, 4.427, 15.01], [10.06, 2.176, 18.759], [4.477, 4.024, 21.93], [7.979, 2.555, 23.322], [9.729, 3.703, 23.754], [2.109, 8.293, 17.07], [7.276, 2.56, 18.568], [0.977, 6.555, 21.744], [6.069, 3.722, 13.292], [6.566, 8.917, 14.836], [5.163, 9.484, 13.309], [0.627, 3.413, 15.789], [8.678, 8.842, 15.363], [0.528, 0.266, 14.383], [9.117, 1.434, 16.262], [5.723, 8.317, 16.72], [9.519, 6.756, 15.678], [7.883, 3.498, 16.007], [4.335, 1.88, 19.391], [6.942, 0.0, 11.458], [1.134, 2.386, 13.92], [2.791, 3.955, 16.883], [2.382, 9.491, 13.872], [4.263, 2.643, 13.112], [2.53, 5.633, 12.569], [8.188, 4.694, 11.637], [2.813, 4.018, 14.008]]}, "structure_after_r2SCAN": {"cell_angstrom": [10.5, 10.5, 29.0], "elements": "Si O O Si O O Si O O O O O O O O O O O Si Si O Si O O O O Si Si O O Si O O Si Si O Si O Si Si O O O O Si Si O O O O O O O Si Si O O O Si Si Si O O Si O O O Si O O O Si O O O O Hf O O O O Hf O O O O Hf O O O O O O Hf O Hf O O Hf O O O O Hf Hf Hf Hf Hf O Hf Hf Hf Hf O Hf Hf Hf O Hf O O O O Hf O Hf O O O O O O O O O O Hf O O Hf O Hf O O O Dy O O O O O O Ca O Dy O Dy Dy Ca Dy Dy O O", "tags": "0010011010001101100100001001101110110010011110000110110111001001011101011112112111121122221212222122122211212111212211221112211122121222112221121111111111111111111", "positions_angstrom": [[9.808, 4.388, 6.041], [6.827, 3.411, 7.835], [9.565, 6.936, 12.037], [0.954, 9.727, 6.489], [6.502, 7.398, 5.493], [5.008, 6.497, 9.774], [2.94, 4.558, 9.338], [2.878, 5.903, 8.397], [8.544, 7.493, 9.809], [0.759, 0.532, 5.503], [5.803, 4.938, 6.045], [9.678, 7.114, 7.497], [5.366, 8.728, 10.668], [3.368, 1.055, 14.216], [9.866, 4.404, 7.656], [3.016, 8.301, 9.305], [9.417, 5.072, 17.037], [4.779, 7.23, 7.33], [6.358, 0.833, 6.477], [7.733, 1.23, 10.673], [8.28, 4.0, 5.647], [10.03, 7.358, 5.934], [0.396, 3.266, 5.549], [7.738, 0.859, 7.376], [6.434, 2.167, 9.999], [0.888, 8.255, 5.808], [6.811, 3.658, 6.239], [9.997, 7.142, 10.483], [2.235, 10.017, 11.107], [4.859, 0.7, 7.193], [0.096, 4.333, 9.088], [1.957, 7.604, 11.833], [4.385, 6.779, 12.388], [3.263, 0.778, 7.627], [5.74, 3.114, 8.942], [3.095, 4.709, 10.893], [3.914, 7.117, 8.673], [10.159, 9.804, 7.511], [5.531, 9.952, 11.697], [6.037, 6.415, 6.688], [4.265, 3.652, 8.654], [6.901, 6.988, 11.896], [4.578, 0.735, 11.361], [1.6, 3.78, 8.882], [5.386, 7.166, 11.238], [0.844, 1.93, 6.354], [7.196, 6.24, 7.847], [6.655, 10.052, 5.496], [10.175, 5.834, 5.367], [2.476, 2.073, 11.686], [0.117, 5.779, 9.849], [2.39, 1.992, 6.917], [0.416, 8.393, 10.011], [3.036, 0.895, 10.812], [7.415, 8.677, 5.89], [6.549, 0.135, 14.938], [9.808, 3.299, 10.019], [3.206, 1.032, 9.204], [9.21, 0.554, 8.023], [8.287, 7.394, 8.265], [5.566, 6.724, 16.385], [6.299, 2.237, 5.632], [8.869, 8.301, 5.246], [1.949, 8.51, 10.54], [10.222, 1.77, 7.553], [10.505, 3.625, 12.636], [8.456, 2.128, 11.767], [8.171, 6.074, 12.376], [7.6, 8.695, 7.532], [8.787, 0.61, 9.591], [2.43, 9.941, 7.157], [9.342, 3.493, 11.576], [8.526, 7.53, 18.336], [1.736, 7.016, 14.759], [6.875, 4.715, 19.548], [6.825, 8.506, 23.18], [10.108, 10.013, 15.646], [3.268, -0.164, 19.439], [3.327, 8.509, 23.182], [3.699, 9.136, 15.65], [5.344, 2.716, 15.323], [7.026, 8.766, 18.194], [5.654, 6.414, 14.791], [5.072, 6.104, 21.177], [3.214, 1.269, 17.17], [3.293, 5.112, 19.608], [5.07, 2.106, 22.754], [10.323, 6.067, 23.138], [1.574, 8.828, 21.368], [3.323, 3.254, 23.191], [5.743, 7.386, 18.742], [6.821, 0.813, 23.124], [8.139, 5.866, 13.966], [3.324, 9.943, 21.648], [1.566, 0.858, 21.168], [6.826, 9.944, 21.651], [5.069, 0.853, 21.168], [6.474, 5.506, 17.02], [10.325, 9.948, 21.654], [10.325, 8.511, 23.186], [10.153, 4.871, 19.568], [5.074, 8.826, 21.362], [8.574, 0.857, 21.172], [5.075, 7.36, 22.758], [1.545, 0.187, 18.555], [8.859, 0.785, 19.033], [1.571, 2.106, 22.758], [10.126, 3.142, 16.886], [6.818, 3.254, 23.181], [1.462, 5.516, 19.02], [8.485, 5.632, 18.735], [7.464, 1.522, 16.175], [8.576, 7.36, 22.759], [1.188, 9.519, 16.89], [6.822, 4.694, 21.657], [3.322, 4.695, 21.664], [5.131, 5.412, 18.886], [1.472, 4.103, 17.66], [1.574, 7.362, 22.763], [10.322, 0.815, 23.129], [4.622, 3.551, 18.083], [8.472, 10.23, 17.283], [5.867, 0.66, 17.342], [10.324, 4.697, 21.665], [8.577, 6.106, 21.176], [4.552, 0.428, 15.737], [4.026, 6.466, 16.929], [7.042, -0.238, 19.533], [8.574, 3.58, 21.371], [8.578, 8.829, 21.366], [1.365, 7.078, 17.9], [3.324, 6.067, 23.134], [10.386, 10.017, 19.503], [3.32, 0.812, 23.119], [1.573, 3.581, 21.376], [6.827, 6.064, 23.129], [6.555, 4.442, 14.817], [10.741, 1.696, 18.23], [5.069, 3.577, 21.366], [8.572, 2.108, 22.758], [10.321, 3.257, 23.19], [2.447, 7.757, 16.421], [8.297, 2.37, 17.93], [1.57, 6.108, 21.18], [6.104, 3.983, 13.019], [6.853, 8.47, 14.298], [5.169, 9.388, 13.126], [1.023, 2.963, 15.514], [8.989, 8.539, 14.949], [0.764, -0.132, 14.079], [9.446, 1.356, 15.577], [6.224, 8.235, 16.36], [9.888, 6.46, 15.309], [8.052, 3.355, 15.463], [4.754, 1.513, 18.96], [7.038, 0.032, 11.476], [1.22, 2.013, 13.66], [3.115, 3.366, 16.372], [2.666, 9.234, 13.527], [4.457, 2.648, 13.099], [2.626, 5.714, 12.812], [8.299, 4.745, 11.479], [3.013, 3.916, 13.999]]}, "notes_on_the_results": {"known_limit": "Where our DFT code holds a lanthanide's 4f shell in the core, it uses pslibrary's PAW files with an added f projector. That projector was set by agreement with VASP, so a repeat in VASP isn't wholly independent. "}, "run_times": ["melt and quench of 2 cells with the learned potential PET-MAD, 64 runs (163 atoms): 2,611 to 8,496 s each on 4 vCPUs (AMD EPYC, Intel Xeon).", "r²SCAN relaxation in our DFT code, 128 runs (163 atoms): 133 to 1,072 s each on 16 vCPUs (AMD EPYC, Intel Xeon).", "HSE06 single point in our DFT code, 4 runs (163 atoms): 507 to 1,267 s each on 16 vCPUs (AMD EPYC, Intel Xeon)."]}